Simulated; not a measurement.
{"formula": "CdSc3(BO3)4", "space_group": "R32", "property": "relaxed structure and formation energy", "method": {"name": "r²SCAN", "program": "dft", "known_error": "On oxides and halides in our tests, it missed measured formation enthalpies by 0.07 eV per atom and volumes by 1% on average. Its competing phases and elements may have used any of our builds. Put on one zero, their energies agreed within 0.13 meV per atom in nine of ten, but about one magnetic run in fifty ended in another state."}, "notes": ["A learned potential took the relaxation's first steps, and DFT finished it. No distortion of lower symmetry was looked for, except any that an order of spins or orbitals brings, so the crystal may be unstable against one.", "The hull is built from a list of measured and predicted phases of these elements, in the same method. Most of those were relaxed by a learned potential and then loosely by DFT, which in a few left the potential's cell as it was.", "In our tests the cohesive energies of 22 transition metals missed by 0.4 eV per atom on average, and a compound carries its elements' errors in proportion.", "The states at the Fermi level are averaged over about 0.1 eV.", "A label such as B1 counts that element's sites, in the structure's order.", "Our list of phases has no other structure of this formula, so none was compared.", "Without a U, r²SCAN can turn an insulating oxide or halide with moments into a metal.", "r²SCAN can give a metal moments that are too large, or that the real one lacks, and can choose the wrong order."], "caution": "Some of these results are doubtful; see the notes after them.", "structure": {"cell": {"a": 9.773, "c": 7.887}, "sites": [["Cd", "3a", 0, 0, 0], ["Sc", "9d", 0.5468, 0, 0], ["B", "3b", 0, 0, 0.5], ["B", "9e", 0.4539, 0, 0.5], ["O", "9e", 0.5936, 0, 0.5], ["O", "9e", 0.8599, 0, 0.5], ["O", "18f", 0.0178, 0.2095, 0.1785]], "relaxed_in": "r²SCAN", "before_relaxation": {"source": "a calculated one from the Alexandria database", "space_group": "R32", "cell": {"a": 9.856, "c": 7.995}, "sites": [["Cd", "3a", 0, 0, 0], ["Sc", "9d", 0.5469, 0, 0], ["B", "3b", 0, 0, 0.5], ["B", "9e", 0.4536, 0, 0.5], ["O", "9e", 0.5934, 0, 0.5], ["O", "9e", 0.86, 0, 0.5], ["O", "18f", 0.0179, 0.2101, 0.1798]]}}, "values": {"formation_energy_eV_per_atom": -2.855, "energy_above_hull_meV_per_atom": 62, "cohesive_energy_eV_per_atom": 6.46, "band_gap_eV": 0.0, "states_at_fermi_level_per_eV_per_atom": 0.23, "unenhanced_sommerfeld_coefficient_mJ_per_K2_per_mol_of_atoms": 0.54, "density_g_per_cm3": 3.68, "volume_Å3_per_atom": 10.87, "magnetic_order": "ferromagnetic", "kind_of_order_is_decided_in_this_method": false, "net_moment_μB_per_formula_unit": 1.0, "dimensions_of_bonding": 3, "is_polar": false, "nearest_neighbours_Å": {"B–O": 1.37, "Sc–O": 2.07, "Cd–O": 2.42}, "neighbours": {"Cd": "6 O at 2.42 Å [distorted CdO₆ trigonal prism]", "Sc": "6 O (2 at 2.07 and 4 at 2.11 Å) [ScO₆ octahedron, angles 76 to 102°]", "B1 and B2": "3 O at 1.37 Å", "O1 and O2": "1 B at 1.37 Å and 2 Sc at 2.11 Å", "O3": "1 B at 1.37 Å, 1 Sc at 2.07 Å (B–O–Sc 131°) and 1 Cd at 2.42 Å"}, "shortest_distances_of_other_pairs_Å": {"Sc–Sc": 3.32, "Cd–Sc": 3.88}, "lowest_mixture_of_other_formulas": [{"formula": "ScBO3", "space_group": "R-3c", "share_of_atoms": 0.75, "formation_energy_eV_per_atom": -3.273, "structure_is_from": "the Materials Project"}, {"formula": "Cd2B2O5", "space_group": "P-1", "share_of_atoms": 0.225, "formation_energy_eV_per_atom": -2.055, "structure_is_from": "the Materials Project"}, {"formula": "O2", "space_group": "C2/m", "share_of_atoms": 0.025, "formation_energy_eV_per_atom": -0.028, "structure_is_from": "the Materials Project"}], "energy_above_that_mixture_meV_per_atom": 62}, "notes_on_the_results": {"notes": ["Through its 6 O, Cd shares corners with 6 Sc and 6 B. Through its 6 O, Sc shares edges with 2 Sc, and corners with 2 Cd and 6 B. Through its 3 O, B1 shares corners with 6 Sc. Through its 3 O, B2 shares corners with 2 Cd and 4 Sc.", "The formation energy is relative to hcp Cd, hcp Sc (ferromagnetic in r²SCAN, unlike the real metal; the moments lower that metal by about 40 meV per Sc atom), α-rhombohedral B and O₂ molecules.", "The magnetic order is undecided, since a rougher run with opposed spins, which are slight within the atomic spheres, ended near or below parallel spins and wasn't followed up.", "Its Fermi level lies about 0.2 eV below a gap of about 4.1 eV, with 1 hole between them for every 20 atoms. A functional without exact exchange, or a high symmetry, can spread out a carrier that the real crystal traps."]}, "run_times": {"relaxation_and_ground_state": ["The learned potential PET-MAD, first guess at the structure, which DFT may not use (20 atoms): 10 s on 4 vCPUs (AMD EPYC).", "r²SCAN single point, 2 runs (20 atoms): 21 s (180 k-points, light settings) and 27 s (54 k-points, spin-polarised) on 4 vCPUs (Intel Xeon).", "r²SCAN single point, 10 runs: from 12 s to 64 s (both of those: 20 atoms, 180 k-points, spin-polarised, light settings) on 16 vCPUs (Intel Xeon), summing to 4.6 min.", "r²SCAN relaxation, 2 runs (20 atoms, 176 k-points): 16 s (4 steps) and 37 s (spin-polarised, 6 steps) on 16 vCPUs (Intel Xeon).", "r²SCAN single point with band energies, 2 runs (20 atoms, 448 k-points, spin-polarised): 39 s (bands at 52 k-points) and 78 s (bands at 164 k-points) on 16 vCPUs (Intel Xeon).", "Together these used 2.0 vCPU-hours."]}}